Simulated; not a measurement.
{"formula": "GeSb2Te4", "space_group": "R3m", "property": "point defect", "of": {"defect": "Sb on Ge's site"}, "method": {"name": "r²SCAN+rVV10 supercell at one k-point, searched from several starting structures in PBEsol, corrected for its size, and set against HSE06's band edges", "program": "VASP 6.6.1, with our DFT code for the band edges and the permittivity, and pydefect 0.10.1 for the correction", "known_error": "This sort of defect wasn't checked systematically, but donors' levels deeper than 0.1 eV were 0.4 eV from measured ones on average, and anion vacancies' 0.6 eV; formation energies were 0.5 eV off for Schottky and Frenkel pairs, nearly all in halides, and a like calculation of neutral oxygen vacancies was 0.8 eV off."}, "notes": ["Only the nearest neighbours are listed, so longer bonds may be left out.", "The remaining notes are on the crystal's structure and ground state.", "Without spin–orbit coupling, a narrow gap in r²SCAN+rVV10 of a compound of Sb, Te, Hg or Tl can be too wide as well as too narrow.", "With spin–orbit coupling a gap in r²SCAN+rVV10 is usually too narrow, so it needn't be nearer the real one than the gap without."], "caution": "Some of these results are doubtful; see the notes after them.", "values": {"host_band_gap_eV": 0.4, "stable_charges": [1, 0], "further_charges_may_be_stable": true, "transition_levels": [{"charges": "+1/0", "above_valence_band_eV": 0.4, "below_conduction_band_eV": 0.0, "kind": "shallow donor"}], "formation_energy_with_fermi_level_at_valence_band_top_eV": {"+1": 0.04, "0": 0.44}, "formation_energy_with_fermi_level_in_mid_gap_eV": 0.24, "growth_for_these_energies": {"favours_the_defect": "most", "chemical_potentials_from_elements_at_0_K_eV": {"Sb": -0.11, "Ge": 0.0}, "in_equilibrium_with": ["the phases into which the crystal would decompose, in its place", "elemental Ge", "solid GeSbTe₃ (structure by analogy)", "solid GeSb₆Te₁₀ (structure by analogy)"]}}, "structure": {"cell": {"a": 4.243, "c": 41.948}, "sites": [["Ge", "3a", 0, 0, 0], ["Sb", "3a", 0, 0, 0.1452], ["Sb", "3a", 0, 0, 0.5739], ["Te", "3a", 0, 0, 0.2821], ["Te", "3a", 0, 0, 0.4379], ["Te", "3a", 0, 0, 0.7], ["Te", "3a", 0, 0, 0.8603]], "relaxed_in": "r²SCAN+rVV10", "starting_structure": "a calculated one from the Materials Project"}, "ground_state": {"method": "r²SCAN+rVV10", "program": "our DFT code", "energy_above_hull_meV_per_atom": 15, "magnetic_order": "none"}, "notes_on_the_results": {"notes": ["Charges from +1 to −1 were calculated, in a supercell of 49 atoms whose images lie 11.2 Å apart. There, at one mean-value k-point, away from Γ, VASP relaxed ten defect structures with PBEsol, and then, with r²SCAN+rVV10, the best at each charge that the defect held. A relaxation stops, often at its first step in the second functional, once it is predicted to gain under 4 meV more in the first or 8 meV in the second, and that gain is counted. One that runs out of steps may have up to 50 meV left. The size correction (after Kumagai and Oba) uses a static permittivity of 34 to 156 by axis, from our DFT code's perturbation theory with r²SCAN. That functional gives this crystal a direct gap of only 0.25 eV, so the permittivity is a rough one, from a coarse k-mesh that avoids the points of high symmetry.", "Aligned by the mean electrostatic potential, HSE06's valence-band top lies 0.05 eV below r²SCAN+rVV10's, and its conduction-band bottom 0.07 eV above r²SCAN+rVV10's, whose gap is 0.28 eV with the supercell's settings. Spin–orbit coupling is left out, and may narrow that gap by up to a few tenths of an eV. Unless it is said below, a deep level stays put while those edges move, so its depth changes by that edge's shift.", "The level (+1/0) is shallow: no deeper state of its electron was found by a search that began in PBEsol, and a hydrogen-like model with a calculated band mass of 0.61 free-electron masses binds it by under 0.01 eV.", "At a charge of +1, it has 6 Te at 2.92 to 3.32 Å, where Ge had 6 Te at 2.82 to 3.26 Å.", "These energies put the crystal 15 meV per atom above its competing phases of other formulas, which is within the functional's error, so it is taken as level with them, which narrows the chemical potentials' range or fixes them.", "At a charge of −1 the extra electrons spread widely from each of the search's usual starting structures that settled in PBEsol, whose conduction band lies too low. A DX centre isn't ruled out.", "The remaining notes are on the crystal's structure and ground state.", "Another structure of this formula, one from Alexandria in space group R-3m, lies 7 meV per atom below the crystal."]}, "run_times": {"this_property": ["Our DFT code, r²SCAN single point, 2 runs (7 atoms): 5 s (49 k-points) and 8 s (196 k-points) on 4 vCPUs (AMD EPYC 9R45).", "Our DFT code, r²SCAN single point with band energies, 4 runs (7 atoms): from 6 s (121 k-points, bands at 3 k-points) to 14 s (121 k-points, bands at 88 k-points) on 4 vCPUs, summing to 39 s.", "Our DFT code, HSE06 single point with band energies, 2 runs (7 atoms, 100 k-points, bands at 3 k-points): 74 to 80 s each on 16 vCPUs (AMD EPYC).", "Our DFT code, r²SCAN DFPT permittivity and Born charges with their ground state (7 atoms, 49 k-points): 4.8 min on 4 vCPUs (Intel Xeon 6975P-C).", "Our DFT code, r²SCAN DFPT Γ-point phonons with their ground state (7 atoms, 49 k-points): 14 min on 4 vCPUs (AMD EPYC 9R45).", "pydefect, finite-size charge corrections, 9 runs: 2 to 4 s each on 4 vCPUs, summing to 22 s.", "Its runs, timed or not, include those on the perfect crystal, and any on an element, but not those behind its hull of competing phases."]}}